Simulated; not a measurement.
{"formula": "Pd4BiSe", "space_group": "Imma", "property": "Bader charges", "method": {"name": "r²SCAN, with Bader's analysis of the density", "program": "our DFT code", "known_error": "In our tests on over 100 crystals, our DFT code's and VASP's mean charges of an element differed by 0.01 e in the median, and by about 0.3 e at most, in perchlorates, where our DFT code's match a calculation with all the electrons."}, "notes": ["Sites are numbered by element in the order of the structure's list, and are given only where an element's atoms differ by 0.05 e or more.", "A Bader charge is not an oxidation state: in a salt it's usually smaller, and in an alloy it also counts how the atoms share the space.", "Our own script averages the atoms' charges, and gives any maximum of the density on a bond between two like atoms of a non-metal or metalloid to those atoms.", "Electrons between the atoms, as in an electride, count as an atom's unless the density has a maximum there.", "The values leave out spin–orbit coupling."], "structure": {"cell": {"a": 4.612, "b": 16.048, "c": 5.79}, "sites": [["Pd", "8h", 0, 0.0795, 0.3913], ["Pd", "8h", 0, 0.1552, 0.8938], ["Bi", "4e", 0, 0.25, 0.4809], ["Se", "4a", 0, 0, 0]], "relaxed_in": "r²SCAN", "starting_structure": "a calculated one from the Alexandria database"}, "values": {"mean_charges_e": {"Pd": -0.1, "Bi": 0.57, "Se": -0.17}, "charges_of_unlike_sites_e": {"Pd1": -0.01, "Pd2": -0.19}, "mean_basin_volumes_Å3": {"Pd": 17.0, "Bi": 21.3, "Se": 17.8}}, "ground_state": {"method": "r²SCAN", "program": "our DFT code", "energy_above_hull_meV_per_atom": 75, "magnetic_order": "none"}, "run_times": {"this_property": ["Our DFT code, r²SCAN single point with Bader charges (12 atoms, 405 k-points): 79 s on 4 vCPUs (Intel Xeon)."]}}